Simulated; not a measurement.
{"formula": "NiIr2F8", "space_group": "C2/m", "property": "band gap and magnetic moments under pressure", "method": {"name": "r²SCAN+U (U = 2.4 eV on Ni), from cells of slightly less and more volume with the shape and atoms relaxed, at 0 K", "program": "dft", "known_error": "In our tests of r²SCAN on nine mostly stiff crystals without moments, the gap's dE/d ln V was on average 1.0 eV from the measured one and its dE/dP 7 meV per GPa, though a soft crystal's error per GPa can be many times that, and those tests say nothing of a magnet's slopes."}, "notes": ["The slopes leave out spin–orbit coupling, which can change them.", "The remaining notes are on the crystal's structure and ground state.", "The magnetic orders were compared without spin–orbit coupling, which is strong on Ir, and can change which is lowest.", "r²SCAN+U can choose the wrong magnetic order, or give one to a crystal that really has none."], "caution": "Some of these results are doubtful; see the notes after them.", "structure": {"cell": {"a": 9.468, "b": 7.189, "c": 3.975, "beta": 107.47}, "sites": [["Ni", "2a", 0, 0, 0], ["Ir", "4i", 0.3698, 0, 0.868], ["F", "4i", 0.137, 0, 0.6948], ["F", "4i", 0.3573, 0, 0.3629], ["F", "8j", 0.1377, 0.2296, 0.1687]], "relaxed_in": "r²SCAN+U (U = 2.4 eV on Ni)", "starting_structure": "a calculated one from the Alexandria database"}, "values": {"gap_slope_with_pressure_meV_per_GPa": 3.0, "gap_slope_with_log_volume_eV": -0.32, "least_direct_gap_slope_with_log_volume_eV": -0.7, "log_moment_slope_with_log_volume": 0.19, "hydrostatic_bulk_modulus_GPa": 106}, "ground_state": {"method": "r²SCAN+U", "program": "dft", "energy_above_hull_meV_per_atom": 181, "band_gap_eV": 0.31, "band_gap_with_spin_orbit_eV": 0.37, "magnetic_order": "antiferromagnetic"}, "notes_on_the_results": {"notes": ["With 1% less and more volume (steps of 0.01 in ln V), and the shape and atoms relaxed, in the same magnetic order, the pressure changes by +1.09 and −1.02 GPa, which is a bulk modulus of 106 GPa. Each 1% of volume changes a by 0.30%, b by 0.43% and c by 0.19%, and the angles too.", "The r²SCAN+U gap changes by +3 meV when squeezed and by −3 meV when stretched, so dE/d ln V is −0.32 eV and dE/dP is 3.0 meV per GPa.", "The least direct gap changes by +7 meV when squeezed and by −7 meV when stretched, so its dE/d ln V is −0.70 eV and its dE/dP is 6.6 meV per GPa.", "The integral of the spin density's size, which is 0.35 μB per atom, changes by −0.19% when squeezed and by +0.19% when stretched, so d ln m/d ln V is 0.19.", "Its elastic constants didn't settle whether the structure is mechanically stable, and these results are for it with its symmetry kept.", "A slope of under 1 eV in the volume is within the method's error, so even its sign is unsure.", "The remaining notes are on the crystal's structure and ground state.", "Against the structure on which the magnetic orders were first compared, the lowest one's relaxation shifts atoms by up to 0.04 Å.", "The crystal has moments on Ir, which has no U, and in our tests on such compounds the gap in r²SCAN+U was typically a third of HSE06's."]}, "run_times": {"this_property": ["r²SCAN+U relaxation in a fixed cell, 7 runs (22 atoms, 160 k-points, spin-polarised): from 23 s (1 step) to 62 s (5 steps) on 16 vCPUs (AMD EPYC), summing to 4.5 min.", "r²SCAN+U single point with band energies, 3 runs (22 atoms, 160 k-points, bands at 60 k-points, spin-polarised): 24 to 25 s each on 16 vCPUs, summing to 74 s.", "Together these used 91 vCPU-minutes."]}}